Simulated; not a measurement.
{"formula": "NbCo6Al5", "space_group": "Cmmm", "property": "altermagnetism and spin splitting", "method": {"name": "r²SCAN", "program": "dft", "known_error": "Its classing of a given order agreed with a second analysis for all 137 antiferromagnets in our tests, so it is as sure as the calculated order and structure."}, "notes": ["The remaining notes are on the crystal's structure and ground state.", "r²SCAN puts the magnetic metals Cr, Fe and Co too low in energy beside many of their compounds, so one that has been made can seem unstable, most of all where that element is among its competing phases.", "r²SCAN can give a metal moments that are too large, or that the real one lacks, and can choose the wrong order."], "structure": {"cell": {"a": 4.118, "b": 12.365, "c": 5.672}, "sites": [["Nb", "2a", 0, 0, 0], ["Co", "4l", 0, 0.5, 0.2537], ["Co", "8n", 0, 0.1671, 0.2528], ["Al", "2d", 0, 0, 0.5], ["Al", "4i", 0, 0.3303, 0], ["Al", "4j", 0, 0.3333, 0.5]], "relaxed_in": "r²SCAN", "starting_structure": "a calculated one from the Alexandria database"}, "values": {"is_altermagnet": false, "largest_spin_moment_within_a_sphere_μB": 0.91}, "ground_state": {"method": "r²SCAN", "program": "dft", "energy_above_hull_meV_per_atom": 39, "magnetic_order": "antiferromagnetic"}, "notes_on_the_results": {"notes": ["In the calculated order, spins are opposed in all of the Co1–Co1 pairs at 2.79 Å and in all of the Co2–Co2 pairs at 2.80 Å. An element's sites are numbered as they come in the structure. The real crystal's pattern can be another.", "It isn't an altermagnet, since an inversion takes one spin's atoms to the other's, which makes the two spins' bands the same at every k-point. None of the orders that were searched is one."]}}